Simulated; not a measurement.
{"material": "amorphous Al₀.₇Sc₀.₃O₁.₅ on 4H-SiC", "family": "amorphous insulators on GaN and silicon carbide", "design": {"channel": "4H-SiC", "host": "Al", "guest": "Sc", "share": 0.3, "nitrogen": 0}, "what": "one periodic stack of amorphous Al₀.₇Sc₀.₃O₁.₅ and 4H-SiC(0001), with two interfaces", "formula": "Al31Sc13C120H24O78Si120", "method": "Quenched from the melt with the learned potential PET-MAD, and partly relaxed in r²SCAN with the channel's inner planes held. The barriers use this stack's line-up, HSE06 edges for the channel, and dielectric-dependent PBE0 edges for the vibrating glass. The channel is two mirrored halves, whose backs are capped with hydrogen and face each other across a gap.", "check_against_measurements": {"summary": "Barriers for holes were compared with 18 photoemission values from three groups, mostly of simple oxides on GaN. A change of insulator within one group's values was 0.63 eV off, against 1.03 eV for predicting no change, but among the metal oxides alone it was hardly better than predicting no change. Barriers for electrons failed the same check (1.6 eV off, no better than no change), and oxynitrides, the interface's own dipole and the other properties are unchecked.", "properties": {"barrier for holes": {"bar": "missed, with an error in a change of 0.63 eV, where 0.5 was allowed and predicting no change gives 1.03", "least_change_taken_as_resolved": "0.65 eV"}}, "failed": {"barrier for electrons": "an error in a change of 1.63 eV, against a bar of 0.50 and 1.60 for predicting no change"}}, "known_limit": "Against 12 measured cases on GaN and SiC, ten of this method's conduction edges were within about 0.8 eV, as often high as low. MgO's was about 3 eV too low, and that of an oxide of Al and Ti 1.5 eV too high. So a change in the barrier for electrons between insulators was no better than predicting none.", "caveats": ["By our own rule, a cell is partly crystallised if its cations' strongest Bragg peak is over half a perfect crystal's. Glassy ones have 0.15 to 0.4 of it, and some lie between.", "The hybrid's gaps of these glasses can miss those of real films by about 2 eV either way. Silica's is 9.9 eV against a measured 8.9 (Afanas'ev and Stesmans, 2000), and MgO's barriers on GaN are 2.3 eV for holes and 0.1 for electrons, against a measured 1.2 and 2.8 (Supardan and colleagues, 2019)."], "against_photoemission": "This very pair wasn't compared. In the check's Al₂O₃ on 4H-SiC, the insulator's conduction edge over the channel's valence edge is 0.82 eV below one group's measured value, and the barrier for holes is 0.71 eV above one group's measured value. This design may miss by another amount.", "quench_ps": 14.1, "partly_crystallised": false, "strongest_bragg_peak_of_the_cations": 0.214, "barriers_ev": {"electrons": 1.013, "holes": 2.627}, "r2scan_gap_at_one_k_point_ev": 2.497, "largest_force_left_ev_angstrom": 0.132, "structure_from_learned_potential": {"lattice_angstrom": [[9.228, 5.328, 0.0], [-9.228, 5.328, 0.0], [0.0, 0.0, 45.231]], "sites_fractional": [["Si", 0.9998, 0.5047, 0.6054], ["Si", 0.1687, 0.8404, 0.6071], ["Si", 0.0038, 0.0069, 0.6074], ["Si", 0.1655, 0.339, 0.6048], ["Si", 0.3314, 0.6695, 0.604], ["Si", 0.3334, 0.1737, 0.6062], ["Si", 0.4972, 0.5045, 0.6051], ["Si", 0.6633, 0.8378, 0.6075], ["Si", 0.4987, 0.9998, 0.6072], ["Si", 0.6669, 0.3381, 0.6064], ["Si", 0.8358, 0.6683, 0.6084], ["Si", 0.8351, 0.172, 0.6057], ["C", 0.1658, 0.6718, 0.5921], ["C", 0.3349, 0.006, 0.5928], ["C", 0.1661, 0.1713, 0.5921], ["C", 0.3314, 0.5031, 0.5908], ["C", 0.4994, 0.8351, 0.5915], ["C", 0.5001, 0.338, 0.5919], ["C", 0.6687, 0.6717, 0.5941], ["C", 0.8337, 0.0024, 0.5934], ["C", 0.6661, 0.1687, 0.5932], ["C", 0.8336, 0.5036, 0.592], ["C", 0.0001, 0.8378, 0.5936], ["C", 0.9995, 0.3379, 0.5915], ["Si", 0.1663, 0.6678, 0.5502], ["Si", 0.3337, 0.0011, 0.5508], ["Si", 0.1664, 0.167, 0.5503], ["Si", 0.333, 0.5002, 0.5496], ["Si", 0.5002, 0.8337, 0.5501], ["Si", 0.5, 0.3339, 0.5503], ["Si", 0.6676, 0.6679, 0.5511], ["Si", 0.8333, 0.9999, 0.5509], ["Si", 0.6663, 0.1668, 0.5508], ["Si", 0.8333, 0.5008, 0.5504], ["Si", 0.9998, 0.834, 0.5511], ["Si", 0.9997, 0.3341, 0.5499], ["C", 0.1667, 0.5, 0.5364], ["C", 0.3333, 0.8333, 0.5364], ["C", 0.1667, 1.0, 0.5364], ["C", 0.3333, 0.3333, 0.5364], ["C", 0.5, 0.6667, 0.5364], ["C", 0.5, 0.1667, 0.5364], ["C", 0.6667, 0.5, 0.5364], ["C", 0.8333, 0.8333, 0.5364], ["C", 0.6667, 1.0, 0.5364], ["C", 0.8333, 0.3333, 0.5364], ["C", 0.0, 0.6667, 0.5364], ["C", 0.0, 0.1667, 0.5364], ["Si", 0.1667, 0.5, 0.4945], ["Si", 0.3333, 0.8333, 0.4945], ["Si", 0.1667, 1.0, 0.4945], ["Si", 0.3333, 0.3333, 0.4945], ["Si", 0.5, 0.6667, 0.4945], ["Si", 0.5, 0.1667, 0.4945], ["Si", 0.6667, 0.5, 0.4945], ["Si", 0.8333, 0.8333, 0.4945], ["Si", 0.6667, 1.0, 0.4945], ["Si", 0.8333, 0.3333, 0.4945], ["Si", 0.0, 0.6667, 0.4945], ["Si", 0.0, 0.1667, 0.4945], ["C", 0.1667, 0.6667, 0.4806], ["C", 0.3333, 0.0, 0.4806], ["C", 0.1667, 0.1667, 0.4806], ["C", 0.3333, 0.5, 0.4806], ["C", 0.5, 0.8333, 0.4806], ["C", 0.5, 0.3333, 0.4806], ["C", 0.6667, 0.6667, 0.4806], ["C", 0.8333, 0.0, 0.4806], ["C", 0.6667, 0.1667, 0.4806], ["C", 0.8333, 0.5, 0.4806], ["C", 0.0, 0.8333, 0.4806], ["C", 0.0, 0.3333, 0.4806], ["Si", 0.1667, 0.6667, 0.4389], ["Si", 0.3333, 0.0, 0.4389], ["Si", 0.1667, 0.1667, 0.4389], ["Si", 0.3333, 0.5, 0.4389], ["Si", 0.5, 0.8333, 0.4389], ["Si", 0.5, 0.3333, 0.4389], ["Si", 0.6667, 0.6667, 0.4389], ["Si", 0.8333, 0.0, 0.4389], ["Si", 0.6667, 0.1667, 0.4389], ["Si", 0.8333, 0.5, 0.4389], ["Si", 0.0, 0.8333, 0.4389], ["Si", 0.0, 0.3333, 0.4389], ["C", 1.0, 0.5, 0.4251], ["C", 0.1667, 0.8333, 0.4251], ["C", 0.0, 0.0, 0.4251], ["C", 0.1667, 0.3333, 0.4251], ["C", 0.3333, 0.6667, 0.4251], ["C", 0.3333, 0.1667, 0.4251], ["C", 0.5, 0.5, 0.4251], ["C", 0.6667, 0.8333, 0.4251], ["C", 0.5, 1.0, 0.4251], ["C", 0.6667, 0.3333, 0.4251], ["C", 0.8333, 0.6667, 0.4251], ["C", 0.8333, 0.1667, 0.4251], ["Si", 1.0, 0.5, 0.3832], ["Si", 0.1667, 0.8333, 0.3832], ["Si", 0.0, 0.0, 0.3832], ["Si", 0.1667, 0.3333, 0.3832], ["Si", 0.3333, 0.6667, 0.3832], ["Si", 0.3333, 0.1667, 0.3832], ["Si", 0.5, 0.5, 0.3832], ["Si", 0.6667, 0.8333, 0.3832], ["Si", 0.5, 1.0, 0.3832], ["Si", 0.6667, 0.3333, 0.3832], ["Si", 0.8333, 0.6667, 0.3832], ["Si", 0.8333, 0.1667, 0.3832], ["C", 0.1667, 0.6667, 0.3693], ["C", 0.3333, 0.0, 0.3693], ["C", 0.1667, 0.1667, 0.3693], ["C", 0.3333, 0.5, 0.3693], ["C", 0.5, 0.8333, 0.3693], ["C", 0.5, 0.3333, 0.3693], ["C", 0.6667, 0.6667, 0.3693], ["C", 0.8333, 0.0, 0.3693], ["C", 0.6667, 0.1667, 0.3693], ["C", 0.8333, 0.5, 0.3693], ["C", 0.0, 0.8333, 0.3693], ["C", 0.0, 0.3333, 0.3693], ["H", 0.1667, 0.6667, 0.3456], ["H", 0.3333, 0.0, 0.3456], ["H", 0.1667, 0.1667, 0.3456], ["H", 0.3333, 0.5, 0.3456], ["H", 0.5, 0.8333, 0.3456], ["H", 0.5, 0.3333, 0.3456], ["H", 0.6667, 0.6667, 0.3456], ["H", 0.8333, 0.0, 0.3456], ["H", 0.6667, 0.1667, 0.3456], ["H", 0.8333, 0.5, 0.3456], ["H", 0.0, 0.8333, 0.3456], ["H", 0.0, 0.3333, 0.3456], ["Si", 0.9972, 0.502, 0.0006], ["Si", 0.1688, 0.8347, 0.0002], ["Si", 0.999, 0.9988, 0.0013], ["Si", 0.1631, 0.3374, 0.0005], ["Si", 0.337, 0.6684, 0.999], ["Si", 0.3323, 0.1666, 0.001], ["Si", 0.494, 0.4947, 0.9994], ["Si", 0.6672, 0.8336, 0.0009], ["Si", 0.5042, 0.9986, 0.998], ["Si", 0.6651, 0.3369, 0.9995], ["Si", 0.8331, 0.6662, 0.0012], ["Si", 0.8348, 0.1708, 0.9984], ["C", 0.1684, 0.6673, 0.0128], ["C", 0.3369, 0.0008, 0.0135], ["C", 0.1643, 0.1677, 0.0136], ["C", 0.3326, 0.501, 0.0139], ["C", 0.5016, 0.8335, 0.014], ["C", 0.4982, 0.3327, 0.0142], ["C", 0.6641, 0.6647, 0.0133], ["C", 0.8333, 0.0018, 0.0132], ["C", 0.6671, 0.1688, 0.0123], ["C", 0.8317, 0.501, 0.0145], ["C", 0.0, 0.8332, 0.0147], ["C", 0.9971, 0.335, 0.0145], ["Si", 0.1673, 0.6667, 0.0553], ["Si", 0.3347, 0.0002, 0.0554], ["Si", 0.1661, 0.1668, 0.0558], ["Si", 0.3333, 0.5004, 0.0556], ["Si", 0.5001, 0.8333, 0.0556], ["Si", 0.4998, 0.3331, 0.0558], ["Si", 0.6657, 0.666, 0.0556], ["Si", 0.8333, 0.0007, 0.0556], ["Si", 0.6666, 0.1671, 0.0548], ["Si", 0.8329, 0.4999, 0.056], ["Si", 0.0001, 0.8333, 0.0561], ["Si", 0.9992, 0.3335, 0.0558], ["C", 0.1667, 0.5, 0.0695], ["C", 0.3333, 0.8333, 0.0695], ["C", 0.1667, 1.0, 0.0695], ["C", 0.3333, 0.3333, 0.0695], ["C", 0.5, 0.6667, 0.0695], ["C", 0.5, 0.1667, 0.0695], ["C", 0.6667, 0.5, 0.0695], ["C", 0.8333, 0.8333, 0.0695], ["C", 0.6667, 1.0, 0.0695], ["C", 0.8333, 0.3333, 0.0695], ["C", 0.0, 0.6667, 0.0695], ["C", 0.0, 0.1667, 0.0695], ["Si", 0.1667, 0.5, 0.1113], ["Si", 0.3333, 0.8333, 0.1113], ["Si", 0.1667, 1.0, 0.1113], ["Si", 0.3333, 0.3333, 0.1113], ["Si", 0.5, 0.6667, 0.1113], ["Si", 0.5, 0.1667, 0.1113], ["Si", 0.6667, 0.5, 0.1113], ["Si", 0.8333, 0.8333, 0.1113], ["Si", 0.6667, 1.0, 0.1113], ["Si", 0.8333, 0.3333, 0.1113], ["Si", 0.0, 0.6667, 0.1113], ["Si", 0.0, 0.1667, 0.1113], ["C", 0.1667, 0.6667, 0.1253], ["C", 0.3333, 0.0, 0.1253], ["C", 0.1667, 0.1667, 0.1253], ["C", 0.3333, 0.5, 0.1253], ["C", 0.5, 0.8333, 0.1253], ["C", 0.5, 0.3333, 0.1253], ["C", 0.6667, 0.6667, 0.1253], ["C", 0.8333, 0.0, 0.1253], ["C", 0.6667, 0.1667, 0.1253], ["C", 0.8333, 0.5, 0.1253], ["C", 0.0, 0.8333, 0.1253], ["C", 0.0, 0.3333, 0.1253], ["Si", 0.1667, 0.6667, 0.167], ["Si", 0.3333, 0.0, 0.167], ["Si", 0.1667, 0.1667, 0.167], ["Si", 0.3333, 0.5, 0.167], ["Si", 0.5, 0.8333, 0.167], ["Si", 0.5, 0.3333, 0.167], ["Si", 0.6667, 0.6667, 0.167], ["Si", 0.8333, 0.0, 0.167], ["Si", 0.6667, 0.1667, 0.167], ["Si", 0.8333, 0.5, 0.167], ["Si", 0.0, 0.8333, 0.167], ["Si", 0.0, 0.3333, 0.167], ["C", 1.0, 0.5, 0.1808], ["C", 0.1667, 0.8333, 0.1808], ["C", 0.0, 0.0, 0.1808], ["C", 0.1667, 0.3333, 0.1808], ["C", 0.3333, 0.6667, 0.1808], ["C", 0.3333, 0.1667, 0.1808], ["C", 0.5, 0.5, 0.1808], ["C", 0.6667, 0.8333, 0.1808], ["C", 0.5, 1.0, 0.1808], ["C", 0.6667, 0.3333, 0.1808], ["C", 0.8333, 0.6667, 0.1808], ["C", 0.8333, 0.1667, 0.1808], ["Si", 1.0, 0.5, 0.2227], ["Si", 0.1667, 0.8333, 0.2227], ["Si", 0.0, 0.0, 0.2227], ["Si", 0.1667, 0.3333, 0.2227], ["Si", 0.3333, 0.6667, 0.2227], ["Si", 0.3333, 0.1667, 0.2227], ["Si", 0.5, 0.5, 0.2227], ["Si", 0.6667, 0.8333, 0.2227], ["Si", 0.5, 1.0, 0.2227], ["Si", 0.6667, 0.3333, 0.2227], ["Si", 0.8333, 0.6667, 0.2227], ["Si", 0.8333, 0.1667, 0.2227], ["C", 0.1667, 0.6667, 0.2366], ["C", 0.3333, 0.0, 0.2366], ["C", 0.1667, 0.1667, 0.2366], ["C", 0.3333, 0.5, 0.2366], ["C", 0.5, 0.8333, 0.2366], ["C", 0.5, 0.3333, 0.2366], ["C", 0.6667, 0.6667, 0.2366], ["C", 0.8333, 0.0, 0.2366], ["C", 0.6667, 0.1667, 0.2366], ["C", 0.8333, 0.5, 0.2366], ["C", 0.0, 0.8333, 0.2366], ["C", 0.0, 0.3333, 0.2366], ["H", 0.1667, 0.6667, 0.2603], ["H", 0.3333, 0.0, 0.2603], ["H", 0.1667, 0.1667, 0.2603], ["H", 0.3333, 0.5, 0.2603], ["H", 0.5, 0.8333, 0.2603], ["H", 0.5, 0.3333, 0.2603], ["H", 0.6667, 0.6667, 0.2603], ["H", 0.8333, 0.0, 0.2603], ["H", 0.6667, 0.1667, 0.2603], ["H", 0.8333, 0.5, 0.2603], ["H", 0.0, 0.8333, 0.2603], ["H", 0.0, 0.3333, 0.2603], ["Al", 0.0098, 0.8278, 0.896], ["Sc", 0.741, 0.413, 0.8489], ["O", 0.7249, 0.2159, 0.7813], ["O", 0.9608, 0.4555, 0.7561], ["Al", 0.4939, 0.0841, 0.8502], ["Al", 0.6077, 0.4686, 0.7353], ["O", 0.4109, 0.045, 0.748], ["O", 0.071, 0.4285, 0.809], ["O", 0.6737, 0.5012, 0.9181], ["Al", 0.1833, 0.1622, 0.6687], ["O", 0.4753, 0.9095, 0.7926], ["Al", 0.5237, 0.5764, 0.8314], ["O", 0.5331, 0.6159, 0.7392], ["O", 0.8495, 0.1834, 0.9623], ["O", 0.3642, 0.1441, 0.8618], ["O", 0.8355, 0.4843, 0.8078], ["O", 0.2731, 0.6807, 0.8883], ["O", 0.3614, 0.6772, 0.9628], ["Al", 0.3644, 0.1542, 0.7235], ["O", 0.5032, 0.6769, 0.9173], ["Al", 0.3502, 0.7837, 0.8179], ["O", 0.5674, 0.913, 0.7391], ["O", 0.4855, 0.1907, 0.919], ["O", 0.4591, 0.6651, 0.6861], ["O", 0.9675, 0.8522, 0.7941], ["O", 0.2273, 0.0468, 0.6936], ["O", 0.1661, 0.0033, 0.911], ["O", 0.6419, 0.5369, 0.6977], ["O", 0.3593, 0.8647, 0.6922], ["Al", 0.1729, 0.0008, 0.9498], ["O", 0.7569, 0.5799, 0.7607], ["O", 0.7585, 0.8705, 0.7021], ["O", 0.9993, 0.504, 0.6421], ["O", 0.027, 0.838, 0.8586], ["O", 0.7541, 0.865, 0.7615], ["Al", 0.355, 0.2035, 0.8252], ["O", 0.559, 0.9347, 0.9077], ["O", 0.2079, 0.0446, 0.8107], ["O", 0.9813, 0.6652, 0.9138], ["O", 0.3629, 0.3376, 0.9131], ["Sc", 0.3136, 0.4858, 0.9323], ["O", 0.866, 0.4199, 0.691], ["Sc", 0.9331, 0.2681, 0.7781], ["Al", 0.7886, 0.7394, 0.7795], ["O", 0.1737, 0.4863, 0.6936], ["O", 0.2791, 0.7037, 0.7445], ["Al", 0.9822, 0.3462, 0.9442], ["O", 0.1586, 0.7374, 0.817], ["O", 0.055, 0.7073, 0.694], ["Sc", 0.0953, 0.5777, 0.7235], ["O", 0.6636, 0.3599, 0.9635], ["Sc", 0.9902, 0.3398, 0.6711], ["Al", 0.4569, 0.7858, 0.8813], ["Al", 0.5353, 0.0897, 0.7805], ["O", 0.4902, 0.9738, 0.6425], ["O", 0.1721, 0.3639, 0.7501], ["Al", 0.5188, 0.3606, 0.9382], ["O", 0.3814, 0.3802, 0.821], ["O", 0.4761, 0.5029, 0.641], ["O", 0.171, 0.8441, 0.6426], ["O", 0.834, 0.6717, 0.9642], ["Al", 0.077, 0.1853, 0.7311], ["O", 0.8433, 0.3601, 0.9198], ["O", 0.6341, 0.5202, 0.8543], ["Al", 0.204, 0.877, 0.6798], ["O", 0.9966, 0.9773, 0.9634], ["O", 0.1502, 0.3533, 0.965], ["Sc", 0.8316, 0.0123, 0.668], ["Sc", 0.5183, 0.3596, 0.6672], ["O", 0.6774, 0.3427, 0.7386], ["O", 0.9076, 0.1318, 0.7457], ["O", 0.0655, 0.189, 0.7974], ["O", 0.5312, 0.693, 0.8608], ["O", 0.5179, 0.2153, 0.6962], ["Al", 0.8345, 0.5174, 0.937], ["Al", 0.3954, 0.8795, 0.7309], ["O", 0.8529, 0.1803, 0.642], ["Sc", 0.5372, 0.762, 0.7725], ["Al", 0.4585, 0.8185, 0.6633], ["Al", 0.7007, 0.2608, 0.7053], ["O", 0.3166, 0.1605, 0.9647], ["O", 0.8468, 0.6592, 0.6444], ["Al", 0.7936, 0.4299, 0.7692], ["O", 0.953, 0.5085, 0.8573], ["O", 0.4742, 0.4703, 0.9635], ["Al", 0.3247, 0.5053, 0.6616], ["O", 0.1687, 0.85, 0.9646], ["O", 0.6634, 0.348, 0.642], ["Sc", 0.6436, 0.6402, 0.8922], ["O", 0.0414, 0.1706, 0.6919], ["O", 0.5212, 0.9806, 0.9626], ["O", 0.327, 0.1901, 0.6422], ["O", 0.3335, 0.663, 0.6408], ["Al", 0.8305, 0.8245, 0.9478], ["O", 0.113, 0.4148, 0.9154], ["O", 0.7541, 0.1247, 0.7002], ["Al", 0.5174, 0.8266, 0.9419], ["Al", 0.0882, 0.861, 0.8233], ["Sc", 0.3349, 0.471, 0.7218], ["Al", 0.3322, 0.1687, 0.899], ["Al", 0.0166, 0.5479, 0.8205], ["O", 0.3717, 0.631, 0.8082], ["Al", 0.6198, 0.6898, 0.7029], ["O", 0.4968, 0.1661, 0.8143], ["O", 0.6536, 0.8523, 0.6444], ["O", 0.3226, 0.3525, 0.685], ["Sc", 0.6506, 0.1605, 0.9148], ["Sc", 0.0719, 0.5553, 0.8941], ["O", 0.1671, 0.3548, 0.6416], ["Al", 0.7502, 0.9848, 0.7308], ["O", 0.652, 0.2058, 0.8687], ["O", 0.6805, 0.8363, 0.9632], ["O", 0.432, 0.8964, 0.8506], ["O", 0.9775, 0.4958, 0.9643], ["Al", 0.0835, 0.0451, 0.7835], ["O", 0.4186, 0.3328, 0.7387], ["O", 0.0171, 0.0293, 0.6444], ["O", 0.1513, 0.0868, 0.7473], ["Al", 0.9229, 0.5817, 0.6676], ["O", 0.6356, 0.6777, 0.8022], ["O", 0.8431, 0.8178, 0.9095], ["Sc", 0.2317, 0.4062, 0.7959]]}, "structure_after_r2scan": {"lattice_angstrom": [[9.228, 5.328, 0.0], [-9.228, 5.328, 0.0], [0.0, 0.0, 45.231]], "sites_fractional": [["Si", 1.0, 0.5019, 0.6052], ["Si", 0.1692, 0.8372, 0.6069], ["Si", 0.0042, 0.0038, 0.6071], ["Si", 0.1664, 0.3367, 0.6045], ["Si", 0.3324, 0.6664, 0.6039], ["Si", 0.3334, 0.17, 0.6058], ["Si", 0.4982, 0.5011, 0.605], ["Si", 0.6639, 0.8349, 0.6072], ["Si", 0.4989, 0.9966, 0.6071], ["Si", 0.6675, 0.3353, 0.606], ["Si", 0.8365, 0.6654, 0.6083], ["Si", 0.8353, 0.1688, 0.6059], ["C", 0.1667, 0.6691, 0.5921], ["C", 0.3352, 0.0032, 0.5927], ["C", 0.1666, 0.1691, 0.592], ["C", 0.3326, 0.5008, 0.5907], ["C", 0.4998, 0.8325, 0.5914], ["C", 0.5004, 0.335, 0.5918], ["C", 0.6691, 0.6691, 0.5941], ["C", 0.8341, 0.9999, 0.5933], ["C", 0.6665, 0.1661, 0.5932], ["C", 0.8341, 0.5012, 0.5918], ["C", 0.0006, 0.8352, 0.5935], ["C", 0.9997, 0.3351, 0.5915], ["Si", 0.1664, 0.6673, 0.5503], ["Si", 0.3338, 0.0006, 0.5508], ["Si", 0.1664, 0.1667, 0.5503], ["Si", 0.3331, 0.4999, 0.5496], ["Si", 0.5002, 0.8332, 0.5501], ["Si", 0.5, 0.3334, 0.5503], ["Si", 0.6677, 0.6673, 0.5511], ["Si", 0.8333, 0.9994, 0.5508], ["Si", 0.6663, 0.1662, 0.5509], ["Si", 0.8334, 0.5003, 0.5504], ["Si", 0.9998, 0.8335, 0.5511], ["Si", 0.9997, 0.3336, 0.55], ["C", 0.1667, 0.5, 0.5364], ["C", 0.3333, 0.8333, 0.5364], ["C", 0.1667, 1.0, 0.5364], ["C", 0.3333, 0.3333, 0.5364], ["C", 0.5, 0.6667, 0.5364], ["C", 0.5, 0.1667, 0.5364], ["C", 0.6667, 0.5, 0.5364], ["C", 0.8333, 0.8333, 0.5364], ["C", 0.6667, 1.0, 0.5364], ["C", 0.8333, 0.3333, 0.5364], ["C", 0.0, 0.6667, 0.5364], ["C", 0.0, 0.1667, 0.5364], ["Si", 0.1667, 0.5, 0.4945], ["Si", 0.3333, 0.8333, 0.4945], ["Si", 0.1667, 1.0, 0.4945], ["Si", 0.3333, 0.3333, 0.4945], ["Si", 0.5, 0.6667, 0.4945], ["Si", 0.5, 0.1667, 0.4945], ["Si", 0.6667, 0.5, 0.4945], ["Si", 0.8333, 0.8333, 0.4945], ["Si", 0.6667, 1.0, 0.4945], ["Si", 0.8333, 0.3333, 0.4945], ["Si", 0.0, 0.6667, 0.4945], ["Si", 0.0, 0.1667, 0.4945], ["C", 0.1667, 0.6667, 0.4806], ["C", 0.3333, 0.0, 0.4806], ["C", 0.1667, 0.1667, 0.4806], ["C", 0.3333, 0.5, 0.4806], ["C", 0.5, 0.8333, 0.4806], ["C", 0.5, 0.3333, 0.4806], ["C", 0.6667, 0.6667, 0.4806], ["C", 0.8333, 0.0, 0.4806], ["C", 0.6667, 0.1667, 0.4806], ["C", 0.8333, 0.5, 0.4806], ["C", 0.0, 0.8333, 0.4806], ["C", 0.0, 0.3333, 0.4806], ["Si", 0.1667, 0.6667, 0.4389], ["Si", 0.3333, 0.0, 0.4389], ["Si", 0.1667, 0.1667, 0.4389], ["Si", 0.3333, 0.5, 0.4389], ["Si", 0.5, 0.8333, 0.4389], ["Si", 0.5, 0.3333, 0.4389], ["Si", 0.6667, 0.6667, 0.4389], ["Si", 0.8333, 0.0, 0.4389], ["Si", 0.6667, 0.1667, 0.4389], ["Si", 0.8333, 0.5, 0.4389], ["Si", 0.0, 0.8333, 0.4389], ["Si", 0.0, 0.3333, 0.4389], ["C", 1.0, 0.5, 0.4251], ["C", 0.1667, 0.8333, 0.4251], ["C", 0.0, 0.0, 0.4251], ["C", 0.1667, 0.3333, 0.4251], ["C", 0.3333, 0.6667, 0.4251], ["C", 0.3333, 0.1667, 0.4251], ["C", 0.5, 0.5, 0.4251], ["C", 0.6667, 0.8333, 0.4251], ["C", 0.5, 1.0, 0.4251], ["C", 0.6667, 0.3333, 0.4251], ["C", 0.8333, 0.6667, 0.4251], ["C", 0.8333, 0.1667, 0.4251], ["Si", 1.0, 0.5, 0.3832], ["Si", 0.1667, 0.8333, 0.3832], ["Si", 0.0, 0.0, 0.3832], ["Si", 0.1667, 0.3333, 0.3832], ["Si", 0.3333, 0.6667, 0.3832], ["Si", 0.3333, 0.1667, 0.3832], ["Si", 0.5, 0.5, 0.3832], ["Si", 0.6667, 0.8333, 0.3832], ["Si", 0.5, 1.0, 0.3832], ["Si", 0.6667, 0.3333, 0.3832], ["Si", 0.8333, 0.6667, 0.3832], ["Si", 0.8333, 0.1667, 0.3832], ["C", 0.1667, 0.6667, 0.3693], ["C", 0.3333, 0.0, 0.3693], ["C", 0.1667, 0.1667, 0.3693], ["C", 0.3333, 0.5, 0.3693], ["C", 0.5, 0.8333, 0.3693], ["C", 0.5, 0.3333, 0.3693], ["C", 0.6667, 0.6667, 0.3693], ["C", 0.8333, 0.0, 0.3693], ["C", 0.6667, 0.1667, 0.3693], ["C", 0.8333, 0.5, 0.3693], ["C", 0.0, 0.8333, 0.3693], ["C", 0.0, 0.3333, 0.3693], ["H", 0.1667, 0.6667, 0.3456], ["H", 0.3333, 0.0, 0.3456], ["H", 0.1667, 0.1667, 0.3456], ["H", 0.3333, 0.5, 0.3456], ["H", 0.5, 0.8333, 0.3456], ["H", 0.5, 0.3333, 0.3456], ["H", 0.6667, 0.6667, 0.3456], ["H", 0.8333, 0.0, 0.3456], ["H", 0.6667, 0.1667, 0.3456], ["H", 0.8333, 0.5, 0.3456], ["H", 0.0, 0.8333, 0.3456], ["H", 0.0, 0.3333, 0.3456], ["Si", 0.9969, 0.4997, 0.0005], ["Si", 0.1683, 0.8326, 1.0], ["Si", 0.9985, 0.9964, 0.0012], ["Si", 0.1629, 0.335, 0.0004], ["Si", 0.3366, 0.6659, 0.9988], ["Si", 0.332, 0.1644, 0.0008], ["Si", 0.4936, 0.4921, 0.9992], ["Si", 0.6669, 0.8311, 0.0006], ["Si", 0.5038, 0.9961, 0.9979], ["Si", 0.6648, 0.3341, 0.9996], ["Si", 0.8328, 0.6637, 0.0011], ["Si", 0.8343, 0.1679, 0.9984], ["C", 0.168, 0.6654, 0.0126], ["C", 0.3367, 0.9988, 0.0134], ["C", 0.164, 0.1657, 0.0134], ["C", 0.3325, 0.4989, 0.0137], ["C", 0.5013, 0.8313, 0.0138], ["C", 0.498, 0.3304, 0.0141], ["C", 0.6638, 0.6625, 0.0131], ["C", 0.8329, 0.9995, 0.013], ["C", 0.6667, 0.1665, 0.0122], ["C", 0.8315, 0.499, 0.0144], ["C", 0.9995, 0.8311, 0.0146], ["C", 0.997, 0.333, 0.0144], ["Si", 0.1672, 0.6663, 0.0551], ["Si", 0.3347, 0.9998, 0.0552], ["Si", 0.1659, 0.1664, 0.0556], ["Si", 0.3333, 0.5, 0.0554], ["Si", 0.5, 0.8328, 0.0555], ["Si", 0.4996, 0.3326, 0.0557], ["Si", 0.6655, 0.6655, 0.0554], ["Si", 0.8333, 0.0003, 0.0555], ["Si", 0.6665, 0.1666, 0.0548], ["Si", 0.8329, 0.4996, 0.0559], ["Si", 1.0, 0.8328, 0.056], ["Si", 0.9991, 0.3332, 0.0557], ["C", 0.1667, 0.5, 0.0695], ["C", 0.3333, 0.8333, 0.0695], ["C", 0.1667, 1.0, 0.0695], ["C", 0.3333, 0.3333, 0.0695], ["C", 0.5, 0.6667, 0.0695], ["C", 0.5, 0.1667, 0.0695], ["C", 0.6667, 0.5, 0.0695], ["C", 0.8333, 0.8333, 0.0695], ["C", 0.6667, 1.0, 0.0695], ["C", 0.8333, 0.3333, 0.0695], ["C", 0.0, 0.6667, 0.0695], ["C", 0.0, 0.1667, 0.0695], ["Si", 0.1667, 0.5, 0.1113], ["Si", 0.3333, 0.8333, 0.1113], ["Si", 0.1667, 1.0, 0.1113], ["Si", 0.3333, 0.3333, 0.1113], ["Si", 0.5, 0.6667, 0.1113], ["Si", 0.5, 0.1667, 0.1113], ["Si", 0.6667, 0.5, 0.1113], ["Si", 0.8333, 0.8333, 0.1113], ["Si", 0.6667, 1.0, 0.1113], ["Si", 0.8333, 0.3333, 0.1113], ["Si", 0.0, 0.6667, 0.1113], ["Si", 0.0, 0.1667, 0.1113], ["C", 0.1667, 0.6667, 0.1253], ["C", 0.3333, 0.0, 0.1253], ["C", 0.1667, 0.1667, 0.1253], ["C", 0.3333, 0.5, 0.1253], ["C", 0.5, 0.8333, 0.1253], ["C", 0.5, 0.3333, 0.1253], ["C", 0.6667, 0.6667, 0.1253], ["C", 0.8333, 0.0, 0.1253], ["C", 0.6667, 0.1667, 0.1253], ["C", 0.8333, 0.5, 0.1253], ["C", 0.0, 0.8333, 0.1253], ["C", 0.0, 0.3333, 0.1253], ["Si", 0.1667, 0.6667, 0.167], ["Si", 0.3333, 0.0, 0.167], ["Si", 0.1667, 0.1667, 0.167], ["Si", 0.3333, 0.5, 0.167], ["Si", 0.5, 0.8333, 0.167], ["Si", 0.5, 0.3333, 0.167], ["Si", 0.6667, 0.6667, 0.167], ["Si", 0.8333, 0.0, 0.167], ["Si", 0.6667, 0.1667, 0.167], ["Si", 0.8333, 0.5, 0.167], ["Si", 0.0, 0.8333, 0.167], ["Si", 0.0, 0.3333, 0.167], ["C", 1.0, 0.5, 0.1808], ["C", 0.1667, 0.8333, 0.1808], ["C", 0.0, 0.0, 0.1808], ["C", 0.1667, 0.3333, 0.1808], ["C", 0.3333, 0.6667, 0.1808], ["C", 0.3333, 0.1667, 0.1808], ["C", 0.5, 0.5, 0.1808], ["C", 0.6667, 0.8333, 0.1808], ["C", 0.5, 1.0, 0.1808], ["C", 0.6667, 0.3333, 0.1808], ["C", 0.8333, 0.6667, 0.1808], ["C", 0.8333, 0.1667, 0.1808], ["Si", 1.0, 0.5, 0.2227], ["Si", 0.1667, 0.8333, 0.2227], ["Si", 0.0, 0.0, 0.2227], ["Si", 0.1667, 0.3333, 0.2227], ["Si", 0.3333, 0.6667, 0.2227], ["Si", 0.3333, 0.1667, 0.2227], ["Si", 0.5, 0.5, 0.2227], ["Si", 0.6667, 0.8333, 0.2227], ["Si", 0.5, 1.0, 0.2227], ["Si", 0.6667, 0.3333, 0.2227], ["Si", 0.8333, 0.6667, 0.2227], ["Si", 0.8333, 0.1667, 0.2227], ["C", 0.1667, 0.6667, 0.2366], ["C", 0.3333, 0.0, 0.2366], ["C", 0.1667, 0.1667, 0.2366], ["C", 0.3333, 0.5, 0.2366], ["C", 0.5, 0.8333, 0.2366], ["C", 0.5, 0.3333, 0.2366], ["C", 0.6667, 0.6667, 0.2366], ["C", 0.8333, 0.0, 0.2366], ["C", 0.6667, 0.1667, 0.2366], ["C", 0.8333, 0.5, 0.2366], ["C", 0.0, 0.8333, 0.2366], ["C", 0.0, 0.3333, 0.2366], ["H", 0.1667, 0.6667, 0.2603], ["H", 0.3333, 0.0, 0.2603], ["H", 0.1667, 0.1667, 0.2603], ["H", 0.3333, 0.5, 0.2603], ["H", 0.5, 0.8333, 0.2603], ["H", 0.5, 0.3333, 0.2603], ["H", 0.6667, 0.6667, 0.2603], ["H", 0.8333, 0.0, 0.2603], ["H", 0.6667, 0.1667, 0.2603], ["H", 0.8333, 0.5, 0.2603], ["H", 0.0, 0.8333, 0.2603], ["H", 0.0, 0.3333, 0.2603], ["Al", 0.0099, 0.8204, 0.896], ["Sc", 0.7418, 0.399, 0.8494], ["O", 0.7247, 0.1972, 0.7808], ["O", 0.9615, 0.4381, 0.7558], ["Al", 0.4968, 0.0694, 0.851], ["Al", 0.6108, 0.4555, 0.7348], ["O", 0.4141, 0.0299, 0.7477], ["O", 0.0718, 0.4119, 0.809], ["O", 0.6723, 0.4935, 0.9183], ["Al", 0.1836, 0.15, 0.6687], ["O", 0.4746, 0.8908, 0.7923], ["Al", 0.5244, 0.5622, 0.8311], ["O", 0.5365, 0.602, 0.7388], ["O", 0.8489, 0.1789, 0.9622], ["O", 0.3673, 0.1307, 0.8621], ["O", 0.8362, 0.4658, 0.8077], ["O", 0.2723, 0.6699, 0.888], ["O", 0.3614, 0.6737, 0.9625], ["Al", 0.368, 0.1402, 0.7232], ["O", 0.5027, 0.6713, 0.9168], ["Al", 0.3529, 0.7665, 0.8182], ["O", 0.569, 0.8947, 0.7388], ["O", 0.4866, 0.1846, 0.919], ["O", 0.4642, 0.6565, 0.6858], ["O", 0.9721, 0.8358, 0.7938], ["O", 0.23, 0.0356, 0.6933], ["O", 0.1662, 0.9973, 0.9109], ["O", 0.6472, 0.5253, 0.6973], ["O", 0.3602, 0.8527, 0.692], ["Al", 0.1722, 0.9978, 0.9497], ["O", 0.7592, 0.5645, 0.7606], ["O", 0.7625, 0.8584, 0.7018], ["O", 0.9977, 0.4983, 0.6419], ["O", 0.0293, 0.8251, 0.8586], ["O", 0.758, 0.8509, 0.7617], ["Al", 0.359, 0.1881, 0.8253], ["O", 0.5577, 0.9267, 0.9076], ["O", 0.2115, 0.0292, 0.8108], ["O", 0.9791, 0.6572, 0.9136], ["O", 0.3634, 0.3312, 0.9126], ["Sc", 0.3124, 0.4787, 0.9323], ["O", 0.8657, 0.4072, 0.6907], ["Sc", 0.9338, 0.252, 0.7781], ["Al", 0.7923, 0.7244, 0.7796], ["O", 0.1773, 0.4787, 0.6936], ["O", 0.2794, 0.6887, 0.7436], ["Al", 0.9824, 0.3414, 0.9444], ["O", 0.1608, 0.7205, 0.8173], ["O", 0.0543, 0.6951, 0.6935], ["Sc", 0.0939, 0.566, 0.7232], ["O", 0.6634, 0.3553, 0.9635], ["Sc", 0.9962, 0.3365, 0.67], ["Al", 0.4576, 0.7721, 0.8819], ["Al", 0.5357, 0.0716, 0.7806], ["O", 0.4908, 0.9681, 0.6423], ["O", 0.1765, 0.3507, 0.7499], ["Al", 0.5175, 0.3535, 0.9384], ["O", 0.3858, 0.3644, 0.8207], ["O", 0.4768, 0.494, 0.641], ["O", 0.1721, 0.8391, 0.6424], ["O", 0.8332, 0.6675, 0.964], ["Al", 0.0808, 0.172, 0.7312], ["O", 0.8435, 0.355, 0.9196], ["O", 0.637, 0.5093, 0.8545], ["Al", 0.2045, 0.8645, 0.6796], ["O", 0.9956, 0.974, 0.9631], ["O", 0.1497, 0.3502, 0.9648], ["Sc", 0.833, 0.006, 0.6684], ["Sc", 0.5167, 0.3476, 0.6669], ["O", 0.6792, 0.3285, 0.7382], ["O", 0.9105, 0.1173, 0.7454], ["O", 0.0687, 0.1732, 0.7968], ["O", 0.5304, 0.6792, 0.8605], ["O", 0.5197, 0.2014, 0.6955], ["Al", 0.8331, 0.5109, 0.9375], ["Al", 0.3979, 0.8644, 0.7305], ["O", 0.8541, 0.1744, 0.6422], ["Sc", 0.5423, 0.7478, 0.7726], ["Al", 0.4631, 0.8132, 0.6629], ["Al", 0.7014, 0.2459, 0.705], ["O", 0.3168, 0.1575, 0.9644], ["O", 0.8472, 0.6541, 0.6443], ["Al", 0.7944, 0.413, 0.769], ["O", 0.9535, 0.4933, 0.8573], ["O", 0.4727, 0.4651, 0.9632], ["Al", 0.3284, 0.4995, 0.6614], ["O", 0.1683, 0.8475, 0.9644], ["O", 0.6655, 0.3455, 0.6417], ["Sc", 0.6431, 0.6293, 0.892], ["O", 0.0452, 0.1605, 0.6921], ["O", 0.5217, 0.9773, 0.9623], ["O", 0.3268, 0.1836, 0.642], ["O", 0.3372, 0.6578, 0.6407], ["Al", 0.8301, 0.8199, 0.9474], ["O", 0.1114, 0.4057, 0.9153], ["O", 0.7535, 0.1088, 0.7001], ["Al", 0.5171, 0.8218, 0.9421], ["Al", 0.092, 0.8458, 0.8234], ["Sc", 0.3369, 0.4613, 0.7215], ["Al", 0.3338, 0.1614, 0.8988], ["Al", 0.0176, 0.531, 0.8206], ["O", 0.3752, 0.6141, 0.8083], ["Al", 0.624, 0.6776, 0.7024], ["O", 0.4994, 0.1484, 0.8147], ["O", 0.655, 0.8486, 0.6443], ["O", 0.323, 0.3432, 0.6846], ["Sc", 0.6513, 0.1522, 0.9159], ["Sc", 0.0706, 0.547, 0.8943], ["O", 0.1689, 0.3537, 0.6412], ["Al", 0.7528, 0.9703, 0.7308], ["O", 0.6537, 0.1935, 0.8695], ["O", 0.6799, 0.832, 0.9628], ["O", 0.4367, 0.8823, 0.8505], ["O", 0.9764, 0.491, 0.9641], ["Al", 0.087, 0.0288, 0.7834], ["O", 0.4218, 0.3198, 0.7373], ["O", 0.018, 0.0253, 0.644], ["O", 0.1557, 0.0736, 0.7473], ["Al", 0.9169, 0.5704, 0.6675], ["O", 0.6388, 0.662, 0.8021], ["O", 0.8431, 0.8112, 0.9092], ["Sc", 0.2326, 0.3883, 0.7959]]}, "definitions": "The barrier for holes is the channel's valence edge less the insulator's, and that for electrons is the insulator's conduction edge less the channel's. By our own rule, the glass's valence edge passes over one filled level for every 20 anions, which in oxides usually puts it 0.2 to 0.7 eV under the highest, and with nitrogen can put it further. Its conduction edge passes over up to as many empty levels that are spread over fewer than ten atoms.", "run_times": ["r²SCAN and HSE06 on the channel's crystal (8 atoms): 8 s on 16 vCPUs (Intel Xeon).", "melt, quench and vibrations of the glass with PET-MAD, 6 runs (115 atoms): 1,125 to 2,298 s each on 4 vCPUs (AMD EPYC, Intel Xeon).", "r²SCAN relaxation of the glass in the DFT code, 6 runs (115 atoms): 76 to 217 s each on 16 vCPUs (AMD EPYC, Intel Xeon).", "levels of the glass in the DFT code, once with HSE06 and twice with dielectric-dependent PBE0, 6 runs (115 atoms): 185 to 466 s each on 16 vCPUs (AMD EPYC, Intel Xeon).", "melt and quench of the insulator on the channel with PET-MAD, 10 runs (290 atoms): 690 to 1,707 s each on 16 vCPUs (AMD EPYC, Intel Xeon).", "r²SCAN relaxation of the stack in the DFT code, 10 runs (386 atoms): 160 to 316 s each on 16 vCPUs (AMD EPYC, Intel Xeon)."]}